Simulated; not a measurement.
{"formula": "RhP", "space_group": "Pnma", "property": "electric field gradients and quadrupole couplings", "method": {"name": "r²SCAN", "program": "dft", "known_error": "In our tests on 74 crystals, 83 quadrupole couplings of various elements lay typically 10% from the measured ones, and within 25% four times in five, though small ones can be far off."}, "notes": ["The gradients are for atoms at rest. Vzz is the tensor's principal value of largest size."], "caution": "Some of these results are doubtful; see the notes after them.", "structure": {"cell": {"a": 5.493, "b": 3.467, "c": 5.851}, "sites": [["Rh", "4c", 0.0074, 0.25, 0.1981], ["P", "4c", 0.306, 0.25, 0.9167]], "relaxed_in": "r²SCAN", "starting_structure": "a calculated one from the Open Quantum Materials Database"}, "values": {"sites": {"Rh": {"Vzz_1e21_V_per_m2": -0.82, "asymmetry": 0.2}, "P": {"Vzz_1e21_V_per_m2": 4.38, "asymmetry": 0.92, "Vzz_axis": "at 88° to its shortest bond (to Rh)"}}}, "ground_state": {"method": "r²SCAN", "program": "dft", "energy_above_hull_meV_per_atom": 104, "magnetic_order": "none"}, "notes_on_the_results": {"notes": ["By Löwdin's projections, P's p orbital along the axis of Vzz holds 1.08 electrons, and the two across it 1.18 each on average. These counts move charge from anions to cations, so they compare only between sites with like neighbours, and to about 0.03 electron. In our tests an imbalance of under 0.2 electron followed the gradient poorly.", "At Rh, a coarser mesh of k-points may change the gradient by up to a quarter, or by 0.04 × 10²¹ V/m² where it is small.", "Where the asymmetry is near 1, Vzz's sign and axis say little."]}, "run_times": {"this_property": ["r²SCAN single point with electric field gradients, 2 runs (8 atoms): 7 s (1,664 k-points) and 17 s (3,400 k-points) on 16 vCPUs.", "r²SCAN single point (8 atoms, 770 k-points): 50 s on 4 vCPUs (Intel Xeon).", "Together these used 9.7 vCPU-minutes."]}}